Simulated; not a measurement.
{"formula": "KCd4V3O12", "space_group": "Cc", "property": "spin–orbit splittings at the band edges", "method": {"name": "r²SCAN with spin–orbit coupling", "program": "dft", "known_error": "In our tests on 11 semiconductors with no atom heavier than tellurium, r²SCAN's split-off energies were typically 5% under the measured ones (in Carrier and Wei, arXiv:cond-mat/0403409), while its gaps are usually too narrow, and its spin splittings have had only one test against measurement (Sakano et al., arXiv:1205.3005)."}, "notes": ["The bands, and so the gap, were made self-consistent with spin–orbit coupling, with no atom moved.", "Coordinates of k are in the reciprocal axes of the conventional cell.", "The remaining notes are on the crystal's structure and ground state.", "In a chromate or an alkali metal's vanadate, the gap in r²SCAN can be too wide, as four were by 15 to 23% in our tests."], "structure": {"cell": {"a": 12.958, "b": 13.515, "c": 7.068, "beta": 115.24}, "sites": [["K", "4a", 0.0006, 0.0335, -0.0001], ["Cd", "4a", 0.0035, 0.2655, 0.5068], ["Cd", "4a", 0.2229, 0.1611, 0.3956], ["Cd", "4a", 0.2795, 0.342, 0.0991], ["Cd", "4a", 0.4809, 0.006, 0.7883], ["V", "4a", 0.0011, 0.2972, 1.0001], ["V", "4a", 0.2378, 0.1085, 0.8866], ["V", "4a", 0.2672, 0.3881, 0.611], ["O", "4a", 0.0463, 0.2252, 0.2184], ["O", "4a", 0.0963, 0.3793, 0.9769], ["O", "4a", 0.1209, 0.3987, 0.5377], ["O", "4a", 0.1632, 0.1665, 0.6511], ["O", "4a", 0.1739, 0.0011, 0.3751], ["O", "4a", 0.2212, 0.1769, 0.0721], ["O", "4a", 0.2888, 0.321, 0.4272], ["O", "4a", 0.3297, 0.4992, 0.6266], ["O", "4a", 0.3411, 0.3285, 0.8475], ["O", "4a", 0.3862, 0.0908, 0.959], ["O", "4a", 0.4054, 0.1177, 0.5201], ["O", "4a", 0.4571, 0.2748, 0.2806]], "relaxed_in": "r²SCAN", "starting_structure": "a calculated one from the Materials Project"}, "values": {"r²SCAN_gap_without_the_coupling_eV": 2.89, "r²SCAN_gap_with_the_coupling_eV": 2.89, "valence_top_at": "near k = (0.33, 0, −0.5)", "conduction_bottom_at": "Γ", "valence_spin_splitting_meV": 2, "conduction_spin_splitting_meV": 0, "conduction_spin_splitting_coefficient_α_eV_Å": "under 0.05"}, "ground_state": {"method": "r²SCAN", "program": "dft", "energy_above_hull_meV_per_atom": 0, "magnetic_order": "none"}, "notes_on_the_results": {"notes": ["Without the coupling, neither edge is a threefold level that lies clear of the other bands, so no split-off energy is given.", "Spins at the valence edge: the band's two branches lie 1.8 meV apart. The edge lies 0.179 Å⁻¹ from the zone-boundary point k = (0, 0, 0.5), where time reversal makes them meet, and 49 meV higher than the band there. That is more than the splitting, so the edge has been moved by something else, and no linear coefficient describes it.", "Spins at the conduction edge: the band's two branches lie within 1 meV of each other. Near Γ they have no splitting that is linear in k, or one with a coefficient under 0.05 eV Å. The fit gives about 0.007, which is too small to be resolved here."]}, "run_times": {"this_property": ["r²SCAN+SOC single point with band energies (40 atoms, 18 k-points, with a search for the band edges over many further k-points): 4.7 min on 16 vCPUs (AMD EPYC)."]}}